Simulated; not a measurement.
{"formula": "SrRuTaO6", "space_group": "P312", "property": "Bader charges", "method": {"name": "r²SCAN, with Bader's analysis of the density", "program": "our DFT code", "known_error": "In our tests on over 100 crystals, our DFT code's and VASP's mean charges of an element differed by 0.01 e in the median, and by about 0.3 e at most, in perchlorates, where our DFT code's match a calculation with all the electrons."}, "notes": ["A Bader charge is not an oxidation state: in a salt it's usually smaller, and in an alloy it also counts how the atoms share the space.", "Our own script averages the atoms' charges, and gives any maximum of the density on a bond between two like atoms of a non-metal or metalloid to those atoms.", "The values leave out spin–orbit coupling.", "The remaining notes are on the crystal's structure and ground state.", "The magnetic orders were compared without spin–orbit coupling, which is strong on Ru, and can change which is lowest.", "r²SCAN can choose the wrong magnetic order, or give one to a crystal that really has none."], "caution": "The crystal's structure or ground state is in some doubt; see the notes after the results.", "values": {"mean_charges_e": {"Sr": 1.71, "Ru": 2.15, "Ta": 3.0, "O": -1.14}, "mean_basin_volumes_Å3": {"Sr": 17.7, "Ru": 9.9, "Ta": 9.1, "O": 15.1}}, "structure": {"cell": {"a": 5.239, "c": 5.355}, "sites": [["Sr", "1a", 0, 0, 0], ["Ru", "1d", "1/3", "2/3", 0.5], ["Ta", "1f", "2/3", "1/3", 0.5], ["O", "6l", 0.0046, 0.3794, 0.297]], "relaxed_in": "r²SCAN", "starting_structure": "a calculated one from the Alexandria database"}, "ground_state": {"method": "r²SCAN", "program": "our DFT code", "energy_above_hull_meV_per_atom": 51, "magnetic_order": "antiferromagnetic"}, "notes_on_the_results": {"notes": ["The remaining notes are on the crystal's structure and ground state.", "A non-collinear magnetic order, of which none was calculated, is likely to be lower.", "Without a U, the gap in r²SCAN of a compound with moments on an open d shell can be several times too narrow."]}, "run_times": {"this_property": ["Our DFT code, r²SCAN single point with Bader charges (18 atoms, 192 k-points, spin-polarised): 34 s on 16 vCPUs (AMD EPYC)."]}}